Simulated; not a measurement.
{"title": "A matched pair for the selective deposition of HfO₂: Hf(NEtMe)₄, with no inhibitor, on Cu(111) and on chlorinated Si₃N₄", "precursor": "Hf(NEtMe)₄ [tetrakis(ethylmethylamido)hafnium]", "series": ["Selective deposition: each precursor, with no inhibitor, on two surfaces. The first is bare Cu(111), and the second is β-Si₃N₄(0001) with 6.0 Cl and 6.0 NH per nm²", "Selective deposition: Hf(NEtMe)₄ [tetrakis(ethylmethylamido)hafnium], with no inhibitor, on two surfaces. The first is bare Cu(111), and the second is each member in turn"], "method": "Plane-wave PAW DFT, on periodic slabs. Learned potentials quenched any glass and proposed the poses and paths, and r²SCAN+rVV10 refined the lowest, so it gives the structures, bond lengths and charges. The other functionals' energies are single points on those structures, with hybrids only where the slab has a gap. A lower pose or path may exist, and only a few sorts of first reaction were searched.", "known_errors": "Such calculations failed our test of whether they predict a measured selectivity. A kinetic rule, which we fixed beforehand, turned their energies into a call of growth on one surface, on the other, or with no selectivity. It was right for 22 of 50 published cases (44%), where always saying “no selectivity” is right for 25. Of the 25 selective cases it got 6 and had 3 backwards, and it called 9 of the other 25 selective. Where all the functionals agreed it was right for 19 of 38. On 24 further cases it got 11, as does that same guess. This tests the slabs, the energies and that rule together, and says nothing of any one energy's accuracy. The simpler comparisons of rates that are given here weren't tested themselves, and neither they nor the methods' agreement should be read as a forecast of whether or where a film grows. Each surface is one small, ideal patch, which is taken to stay as it is. A rate is that of the most reactive site that was found, however scarce, so a face with few such sites can seem as reactive as one with many. Steps, grain boundaries, dirt, later reactions, the precursor's decomposition in the gas and the growth of nuclei are left out, so a ratio of first steps' rates isn't a film's selectivity. This method's transition states missed our check against measurements: r²SCAN+rVV10 put 18 of 19, mostly of small molecules on silicon and metals, lower against the gas than experiments do, and was off by 0.38 eV on average (76% of their mean size, or 3.7 decades in a rate at 250 °C), and rev-vdW-DF2 by 0.30 eV (59%). A second check judged r²SCAN+rVV10's mean errors by pass marks that we fixed beforehand. Its measurements are mostly of small molecules, and its desorptions mostly of weakly bound ones, near 200 K. The 55 free-energy barriers to desorption from metals were 22% off, mostly too high, which passes, but is no better than guessing one value for all (rev-vdW-DF2 was 30% off, mostly too low, and misses). Without Au and Ag r²SCAN+rVV10's error is 32%, which would miss. The 31 on bare oxides and graphite were 18% off, which passes (rev-vdW-DF2 was 29% off, and misses). The 20 prefactors of desorption were 1.5 decades off, mostly too high, which only just passes, but is no better than guessing one value for all. The 16 free-energy barriers to a first reaction on metals were 26% off, mostly too low, which misses (rev-vdW-DF2 was 26% off, mostly too low, and misses). The 14 free-energy barriers to a layer's decomposition on metals were 51% off, mostly too high, which misses, and is no better than guessing one value for all (rev-vdW-DF2 was 50% off, and misses). The worst was four times too high, in a perfect layer that left its fragments no free site, and 3 more layers gave no value. The 10 chances that a precursor reacts at a collision were 4.2 decades off, too high in 8, which misses, and is no better than guessing one value for all (rev-vdW-DF2 was 4.0 decades off, too high in 8, and misses). About half of those references are our estimates from the dose that saturates a face, whereas the calculation is for its best site. The 12 chances that H₂ or CH₄ reacts at a collision with a metal were 1.6 decades off, too high in 12, which passes (rev-vdW-DF2 was 1.0 decades off, too high in 10, and passes). The 43 full layers' densities were 27% off, which misses. On metals the outcome was right for 42 of 43 molecules that react on heating, and 18 of 27 that leave whole, which misses. Another 5 of its slowest cases hadn't ended. No rate was checked for a precursor of Mo, Ru or Hf, on a native oxide, or for any precursor on a layer.", "definitions": "Energies are electronic ones, in eV, with no zero-point term. A binding energy, a top and a reaction energy count from the surface and the molecule apart, and are negative where they lie lower. A reaction's top is its highest saddle, or what stands in for one, and its products may lie higher still. Its barrier is that top above the whole molecule's bound state, as it's given. No barrier was searched between that state and the gas or a path's start, so the desorption barrier is taken as the binding's size. A reaction's values are those of the site where its path was followed, and its product may lie lower at another. A table of the fastest reaction's rates takes each method's own fastest at each temperature. A star marks what is bound to the surface, and ·H a molecule or ligand that has taken up a hydrogen.", "rates": {"about": "Rates are by transition-state theory, from each named method's energies on r²SCAN+rVV10's structures, with a value for each temperature. The spread is the range of the methods' logarithms. rev-vdW-DF2 and optB88-vdW are close kin, so their agreement shows little. Gases are ideal, with their translation, rigid rotation, symmetry number and spin. Calculated vibrations are r²SCAN+rVV10's harmonic ones, of the whole molecule and of the surface's light atoms that it engages. A small imaginary one counts as real, and any under 50 cm⁻¹ is raised to that. Estimated vibrations come from a rule of ours, which turns a gas's rigid motions into soft vibrations and is fitted to calculated ones, so their prefactors are only typical ones. On 919 calculated states, most of them outside that fit, it misses the free energy's thermal part by 12% on average (about 13-fold in a rate at 280 °C), and by far more with bulky ligands, so it's shifted to match a like calculated state where there is one. Every site is taken to cover 0.2 nm², to match the calculated one, to ignore its neighbours and to trap each molecule that strikes it while it's empty. Desorption follows from that by detailed balance. “At once” marks a constant over kT/h, about 10¹³ s⁻¹, where this theory fails and no spread is given. A reaction's rate is how fast an unreacted site is converted for good, if that were its only reaction. A product can fall back until its by-product leaves, or until a further step uses it up, which is assumed to take a second. Only the time that a site spends unreacted is counted, so a rate can exceed that step's. An H atom that splits off an arriving molecule on a metal is assumed not to return. The rate includes the wait for a molecule, so it can't exceed the collisions, and methods that all reach that limit may still differ on the barrier. Tunnelling, other conformers and a weakly bound molecule's free gliding are left out, so the spread isn't the whole error. These are single steps on an ideal face, and not rates of growth.", "celsius": [150, 250, 350], "pressures_Pa": {"precursor": 10}}, "surfaces": {"Cu(111)": {"is": "bare Cu(111)", "work_function_eV": {"r²SCAN+rVV10": 4.94}}, "chlorinated Si₃N₄": {"is": "β-Si₃N₄(0001) with 6.0 Cl and 6.0 NH per nm²", "note": "The crystal's own narrow channels run straight through the slab, to its held back. Its lowest empty level lies at its back.", "slab's_band_edges_from_the_vacuum_eV": {"r²SCAN+rVV10": {"highest_filled": -6.46, "lowest_empty": -1.82}, "HSE06-D3(BJ)": {"highest_filled": -7.08, "lowest_empty": -2.04}}}}, "precursor_on_the_clean_surfaces": {"Cu(111)": {"cell": "1.48 nm², 108 atoms before the gas, 3×3 k-points and 510 eV", "whole_molecule": {"held_by": "3 bonds between its Hf and the face's Cu and 2 bonds between its N and the face's Cu", "shortest_distances_Å": {"its Hf to the face's Cu": 3.02, "its N to the face's Cu": 2.22}, "its_most_stretched_bond": "Hf–N, by 4%", "bader_charge_of_the_bound_molecule_e": 0.11, "binding_energy_eV": {"r²SCAN+rVV10": -1.93, "rev-vdW-DF2": -1.32, "optB88-vdW": -1.54, "spread": "0.61 eV (32%)"}, "vibrations": "calculated", "desorption": {"log10_prefactor_per_second_at_250_C": 21.7, "log10_rate_constant_per_second": {"r²SCAN+rVV10": [-0.3, 3.9, 6.7], "rev-vdW-DF2": [6.9, 9.7, 11.6], "optB88-vdW": [4.3, 7.7, 9.9], "spread": [7.2, 5.8, 4.9]}}}, "fastest_reaction_by_r²SCAN+rVV10_at_250_C": {"equation": "Hf(NEtMe)₄ → C₁₂H₃₁HfN₄* + H*, by C–H scission", "doubts": ["Some of these results are doubtful; see the notes after them."], "sort": "scission of one of its C–H bonds", "lengths_at_its_top_Å": {"C–H, parting": 1.64}, "bader_charge_of_the_gas's_atoms_at_its_end_e": 0.3, "barrier_eV": {"r²SCAN+rVV10": 0.6, "rev-vdW-DF2": 0.56, "optB88-vdW": 0.61, "spread": "0.05 eV (8%)"}, "top_eV": {"r²SCAN+rVV10": -1.33, "rev-vdW-DF2": -0.76, "optB88-vdW": -0.93, "spread": "0.57 eV (43%)"}, "reaction_energy_eV": {"r²SCAN+rVV10": -1.64, "rev-vdW-DF2": -1.05, "optB88-vdW": -1.23, "spread": "0.59 eV (36%)"}, "vibrations": "calculated and estimated", "log10_prefactor_per_second_at_250_C": 13.6, "notes_on_the_results": {"doubts": ["By r²SCAN+rVV10 at 250 °C its H could return within a second, so its rate holds only if that H is carried off."]}}, "log10_rate_of_the_fastest_reaction_per_site_per_second": {"r²SCAN+rVV10": [4.1, 4.1, 4.0], "rev-vdW-DF2": [4.1, 3.6, 2.6], "optB88-vdW": [4.1, 4.0, 3.7], "spread": [0.0, 0.5, 1.4]}, "other_reactions": [{"equation": "Hf(NEtMe)₄ → Hf(NEtMe)₃* + NEtMe*", "doubts": ["Some of these results are doubtful; see the notes after them."], "r²SCAN+rVV10": {"top_eV": -1.52, "reaction_energy_eV": -2.09}, "notes_on_the_results": {"doubts": ["At 250 °C its product mostly falls back.", "Its reaction energy is that of a lower form of the product, to which no way was calculated."]}}]}, "chlorinated Si₃N₄": {"cell": "1.50 nm², 141 atoms before the gas, 1×1 k-points and 510 eV", "whole_molecule": {"held_by": "no bond or hydrogen bond, going by distances", "shortest_distances_Å": {"its H to the face's Cl": 2.83}, "bader_charge_of_the_bound_molecule_e": 0.01, "binding_energy_eV": {"r²SCAN+rVV10": -0.67, "rev-vdW-DF2": -0.59, "optB88-vdW": -0.9, "HSE06-D3(BJ)": -0.78, "ωB97M-V": -0.78, "spread": "0.31 eV (46%)"}, "vibrations": "calculated", "desorption": {"log10_rate_constant_per_second": {"r²SCAN+rVV10": [12.0, "at once", "at once"], "rev-vdW-DF2": [12.9, "at once", "at once"], "optB88-vdW": [9.2, 11.0, 12.2], "HSE06-D3(BJ)": [10.6, 12.2, "at once"], "ωB97M-V": [10.7, 12.2, "at once"], "spread": [3.7, null, null]}}}, "fastest_reaction_by_r²SCAN+rVV10_at_250_C": {"equation": "Cl* + Hf(NEtMe)₄ → NEtMe* + HfCl(NEtMe)₃", "sort": "a swap of its NEtMe for the face's Cl", "lengths_at_its_top_Å": {"Cl–Si, parting": 2.34, "Hf–Cl, forming": 2.68, "N–Si, forming": 2.41}, "barrier_eV": {"r²SCAN+rVV10": 2.42, "rev-vdW-DF2": 2.43, "optB88-vdW": 2.4, "HSE06-D3(BJ)": 2.51, "ωB97M-V": 2.36, "spread": "0.15 eV (6%)"}, "top_eV": {"r²SCAN+rVV10": 1.75, "rev-vdW-DF2": 1.84, "optB88-vdW": 1.5, "HSE06-D3(BJ)": 1.73, "ωB97M-V": 1.58, "spread": "0.34 eV (19%)"}, "reaction_energy_with_the_by_product_in_the_gas_eV": {"r²SCAN+rVV10": -0.88, "rev-vdW-DF2": -0.78, "optB88-vdW": -0.83, "HSE06-D3(BJ)": -0.85, "ωB97M-V": -0.96, "spread": "0.18 eV (20%)"}, "desorption_barrier_of_the_by_product_eV": {"r²SCAN+rVV10": 0.64, "rev-vdW-DF2": 0.58, "optB88-vdW": 0.86, "HSE06-D3(BJ)": 0.75, "ωB97M-V": 0.74, "spread": "0.28 eV (44%)"}, "vibrations": "calculated", "log10_prefactor_per_second_at_250_C": 8.3}, "log10_rate_of_the_fastest_reaction_per_site_per_second": {"r²SCAN+rVV10": [-29.0, -24.7, -21.7], "rev-vdW-DF2": [-30.0, -25.5, -22.4], "optB88-vdW": [-25.9, -22.2, -19.6], "HSE06-D3(BJ)": [-28.6, -24.4, -21.5], "ωB97M-V": [-26.9, -23.0, -20.3], "spread": [4.1, 3.3, 2.8]}}}, "comparison": {"about": "These are calculated steps on ideal slabs, and no forecast of whether or where a film grows, even where the methods agree. A rule that we built on such steps called 22 of 50 published cases of selective deposition rightly (44%), where always saying “no selectivity” gets 25. What follows comes from the same states as the rates above. The precursor's uptake is how often an empty site gains it for at least a second. Where the bound molecule stays that long, every collision is assumed to count, less any that a calculated saddle before that state turns back. Otherwise it's the collisions times the chance of its likeliest reaction that leaves its central atom there. It has a range where a product can fall back or carry that atom off, or where the whole molecule, if it ignored its neighbours, would fill most sites but leaves within a second, as the further step that uses that state up takes a second or no time. Where r²SCAN+rVV10 has a by-product leave within that second, its calculated exit is the further step, and gives no range.", "at_250_C": "By r²SCAN+rVV10, on Cu(111) the precursor is taken up by reacting (Hf(NEtMe)₄ → C₁₂H₃₁HfN₄* + H*, by C–H scission), at about 10^4 s⁻¹. On Cu(111) that holds only if the H that it loses doesn't return. On chlorinated Si₃N₄ the precursor soon desorbs, and has no reaction, as far as our few DFT runs show, that leaves its central atom there."}, "run_times": {"about": "Measured hours of all the calculations that this pair draws on, most of which other records share. A card is a GPU.", "programs": ["dft", "dft", "PET-MAD-S 1.6.0", "dft-python", "simple-dftd3 1.7"], "r²SCAN+rVV10": {"core_hours": 1187.36}, "rev-vdW-DF2": {"core_hours": 56.05}, "optB88-vdW": {"core_hours": 51.09}, "HSE06-D3(BJ)": {"core_hours": 8.96}, "ωB97M-V": {"core_hours": 91.27}, "searches, and other runs": {"core_hours": 267.88, "card_hours": 0.11}}}